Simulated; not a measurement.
{"material": "amorphous Ta₀.₈Sc₀.₂O₁.₉₇N₀.₂₂ on 4H-SiC", "family": "amorphous insulators on GaN and silicon carbide", "design": {"channel": "4H-SiC", "host": "Ta", "guest": "Sc", "share": 0.2, "nitrogen": 0.1}, "what": "one cell of amorphous Ta₀.₈Sc₀.₂O₁.₉₇N₀.₂₂", "formula": "Sc6Ta25N7O61", "method": "Quenched from the melt with the learned potential PET-MAD, which also gave the vibrations, and relaxed with its cell in r²SCAN (our DFT code). The gap with vibrations is from one snapshot, so its difference from the gap at rest is noisy. A gap is at Γ. It passes over one filled level for every 20 anions, and up to as many empty ones that are spread over fewer than ten atoms. The optical permittivity is from r²SCAN in VASP.", "check_against_measurements": {"summary": "Barriers for holes were compared with 18 photoemission values from three groups, mostly of simple oxides on GaN. A change of insulator within one group's values was 0.63 eV off, against 1.03 eV for predicting no change, but among the metal oxides alone it was hardly better than predicting no change. Barriers for electrons failed the same check (1.6 eV off, no better than no change), and oxynitrides, the interface's own dipole and the other properties are unchecked.", "properties": {"barrier for holes": {"bar": "missed, with an error in a change of 0.63 eV, where 0.5 was allowed and predicting no change gives 1.03", "least_change_taken_as_resolved": "0.65 eV"}}, "failed": {"barrier for electrons": "an error in a change of 1.63 eV, against a bar of 0.50 and 1.60 for predicting no change"}}, "known_limit": "Against 12 measured cases on GaN and SiC, ten of this method's conduction edges were within about 0.8 eV, as often high as low. MgO's was about 3 eV too low, and that of an oxide of Al and Ti 1.5 eV too high. So a change in the barrier for electrons between insulators was no better than predicting none.", "caveats": ["By our own rule, a cell is partly crystallised if its cations' strongest Bragg peak is over half a perfect crystal's. Glassy ones have 0.15 to 0.4 of it, and some lie between.", "The hybrid's gaps of these glasses can miss those of real films by about 2 eV either way. Silica's is 9.9 eV against a measured 8.9 (Afanas'ev and Stesmans, 2000), and MgO's barriers on GaN are 2.3 eV for holes and 0.1 for electrons, against a measured 1.2 and 2.8 (Supardan and colleagues, 2019)."], "quench_ps": 14.7, "partly_crystallised": false, "density_g_cm3": 6.962, "optical_permittivity_zz": 4.637, "gap_ev": {"r2scan": 3.554, "hse06": 4.504, "dielectric_dependent_pbe0": 4.969, "dielectric_dependent_pbe0_with_vibrations": 4.66}, "cations": {"Sc": {"anions_around": 5.833, "median_bond_angstrom": 2.157}, "Ta": {"anions_around": 5.72, "median_bond_angstrom": 1.982}}, "largest_force_left_ev_angstrom": 0.096, "structure_from_learned_potential": {"lattice_angstrom": [[11.338, 0.0, 0.0], [0.0, 11.338, 0.0], [0.0, 0.0, 11.338]], "sites_fractional": [["O", 0.4019, 0.2562, 0.9075], ["Ta", 0.253, 0.2837, 0.824], ["N", 0.4218, 0.9926, 0.8127], ["O", 0.1994, 0.3634, 0.219], ["Ta", 0.5302, 0.6908, 0.3117], ["O", 0.0912, 0.0531, 0.5743], ["N", 0.6579, 0.2629, 0.5058], ["Ta", 0.3505, 0.6663, 0.561], ["O", 0.7949, 0.8964, 0.1471], ["O", 0.4135, 0.7997, 0.6539], ["Ta", 0.6305, 0.3235, 0.681], ["O", 0.956, 0.192, 0.9686], ["O", 0.5791, 0.1565, 0.717], ["O", 0.8759, 0.9363, 0.6939], ["O", 0.0572, 0.0308, 0.13], ["Ta", 0.5918, 0.3853, 0.3959], ["Ta", 0.6995, 0.9295, 0.0123], ["Ta", 0.9684, 0.6718, 0.4904], ["O", 0.4441, 0.7318, 0.1664], ["Ta", 0.5156, 0.364, 0.9994], ["O", 0.6027, 0.0575, 0.0351], ["O", 0.2701, 0.1394, 0.2717], ["O", 0.2131, 0.2455, 0.4804], ["Sc", 0.2075, 0.7491, 0.3049], ["N", 0.8022, 0.9837, 0.8962], ["O", 0.6765, 0.7143, 0.2303], ["O", 0.2104, 0.8287, 0.1199], ["O", 0.6285, 0.9305, 0.729], ["O", 0.7023, 0.4818, 0.6913], ["O", 0.7907, 0.0904, 0.5818], ["O", 0.3836, 0.7782, 0.913], ["O", 0.3228, 0.027, 0.5369], ["Sc", 0.8265, 0.295, 0.9201], ["N", 0.4204, 0.3263, 0.384], ["N", 0.6715, 0.3367, 0.2613], ["O", 0.4832, 0.5872, 0.5927], ["O", 0.1181, 0.6632, 0.4172], ["O", 0.8972, 0.6686, 0.0894], ["O", 0.1968, 0.3591, 0.958], ["Ta", 0.3536, 0.2881, 0.2352], ["Ta", 0.653, 0.1988, 0.1726], ["Ta", 0.4374, 0.0679, 0.6636], ["Sc", 0.4252, 0.0861, 0.9898], ["O", 0.2916, 0.5067, 0.5018], ["O", 0.043, 0.936, 0.8978], ["O", 0.2269, 0.6551, 0.6761], ["Ta", 0.0748, 0.0818, 0.9572], ["O", 0.6097, 0.093, 0.2987], ["Ta", 0.1133, 0.5394, 0.729], ["Ta", 0.6628, 0.6291, 0.5861], ["O", 0.5641, 0.5209, 0.0051], ["O", 0.392, 0.9756, 0.1279], ["O", 0.6047, 0.817, 0.9437], ["O", 0.9661, 0.8481, 0.2676], ["O", 0.3462, 0.2077, 0.6792], ["O", 0.6033, 0.7333, 0.4594], ["O", 0.023, 0.0775, 0.3622], ["Ta", 0.2393, 0.9981, 0.1731], ["Sc", 0.9344, 0.9918, 0.5286], ["O", 0.2381, 0.0952, 0.0223], ["O", 0.273, 0.5836, 0.9719], ["O", 0.366, 0.7284, 0.3996], ["Sc", 0.6665, 0.5628, 0.8637], ["O", 0.1452, 0.1593, 0.8204], ["O", 0.0426, 0.6723, 0.8347], ["O", 0.8208, 0.6875, 0.8767], ["O", 0.0442, 0.5108, 0.0594], ["Ta", 0.6706, 0.0996, 0.4543], ["O", 0.6741, 0.2847, 0.0167], ["O", 0.2382, 0.6154, 0.1872], ["O", 0.0056, 0.4536, 0.832], ["O", 0.2104, 0.9343, 0.3326], ["O", 0.4845, 0.3673, 0.6095], ["O", 0.6804, 0.5082, 0.4699], ["Ta", 0.3232, 0.3545, 0.5485], ["O", 0.7711, 0.2279, 0.7699], ["Ta", 0.4972, 0.8315, 0.7965], ["O", 0.0169, 0.5466, 0.5993], ["Ta", 0.7465, 0.0444, 0.743], ["O", 0.6059, 0.6906, 0.7452], ["O", 0.8087, 0.001, 0.3827], ["O", 0.88, 0.6406, 0.3515], ["O", 0.5734, 0.3816, 0.8348], ["O", 0.3788, 0.4153, 0.1047], ["Ta", 0.1913, 0.0799, 0.452], ["Ta", 0.9192, 0.0163, 0.2477], ["Ta", 0.8434, 0.7391, 0.2203], ["Ta", 0.9389, 0.5749, 0.9385], ["O", 0.5498, 0.0257, 0.5313], ["Sc", 0.9215, 0.8313, 0.8235], ["O", 0.8171, 0.1284, 0.1743], ["O", 0.8178, 0.6823, 0.589], ["N", 0.4793, 0.2247, 0.1287], ["O", 0.8069, 0.47, 0.9389], ["O", 0.5138, 0.5354, 0.3161], ["Ta", 0.3226, 0.7186, 0.0549], ["O", 0.9903, 0.8266, 0.5217], ["Ta", 0.2021, 0.4737, 0.0919], ["N", 0.2245, 0.4039, 0.7051]]}, "structure_after_r2scan": {"lattice_angstrom": [[10.993, 0.215, -0.263], [0.215, 11.568, -0.32], [-0.263, -0.32, 11.025]], "sites_fractional": [["O", 0.4031, 0.2493, 0.9129], ["Ta", 0.2472, 0.2623, 0.8159], ["N", 0.3999, 0.9945, 0.8049], ["O", 0.1782, 0.3443, 0.223], ["Ta", 0.5432, 0.682, 0.3126], ["O", 0.1005, 0.0306, 0.5339], ["N", 0.6614, 0.2939, 0.5444], ["Ta", 0.3311, 0.6463, 0.5519], ["O", 0.8189, 0.9043, 0.14], ["O", 0.3731, 0.7878, 0.6464], ["Ta", 0.6364, 0.3288, 0.717], ["O", 0.9609, 0.1953, 0.9613], ["O", 0.5884, 0.16, 0.7381], ["O", 0.8107, 0.9001, 0.618], ["O", 0.0541, 0.9969, 0.0938], ["Ta", 0.6053, 0.3913, 0.4102], ["Ta", 0.7243, 0.9116, 0.9818], ["Ta", 0.0016, 0.6741, 0.5225], ["O", 0.4275, 0.7175, 0.1797], ["Ta", 0.4933, 0.3634, 0.0184], ["O", 0.6292, 0.0551, 0.031], ["O", 0.2914, 0.1172, 0.256], ["O", 0.2277, 0.2296, 0.4639], ["Sc", 0.2377, 0.7398, 0.287], ["N", 0.7866, 0.9801, 0.8487], ["O", 0.6864, 0.7328, 0.2307], ["O", 0.2272, 0.8055, 0.0975], ["O", 0.5765, 0.9251, 0.6877], ["O", 0.6762, 0.4956, 0.7122], ["O", 0.8181, 0.1147, 0.5974], ["O", 0.3703, 0.747, 0.9002], ["O", 0.354, 0.0171, 0.5152], ["Sc", 0.8868, 0.3527, 0.9366], ["N", 0.4299, 0.3289, 0.392], ["N", 0.6949, 0.2857, 0.3144], ["O", 0.4839, 0.5823, 0.5682], ["O", 0.1542, 0.6872, 0.4426], ["O", 0.9445, 0.6912, 0.1248], ["O", 0.1797, 0.3364, 0.9604], ["Ta", 0.3458, 0.2737, 0.2454], ["Ta", 0.6514, 0.1797, 0.1692], ["Ta", 0.4499, 0.062, 0.6556], ["Sc", 0.4383, 0.075, 0.9849], ["O", 0.2704, 0.4912, 0.5037], ["O", 0.0264, 0.9424, 0.8367], ["O", 0.2376, 0.6284, 0.7004], ["Ta", 0.0678, 0.0717, 0.9289], ["O", 0.6241, 0.0799, 0.2934], ["Ta", 0.1264, 0.5345, 0.7666], ["Ta", 0.6738, 0.6295, 0.5994], ["O", 0.4731, 0.55, 0.0067], ["O", 0.4086, 0.9585, 0.1058], ["O", 0.5806, 0.8412, 0.9392], ["O", 0.95, 0.8837, 0.3303], ["O", 0.3437, 0.1977, 0.6753], ["O", 0.6201, 0.7278, 0.4665], ["O", 0.0652, 0.1039, 0.3089], ["Ta", 0.2493, 0.9685, 0.1416], ["Sc", 0.9352, 0.975, 0.5175], ["O", 0.2372, 0.075, 0.0022], ["O", 0.216, 0.5578, 0.9442], ["O", 0.3826, 0.7091, 0.3979], ["Sc", 0.6097, 0.5699, 0.8713], ["O", 0.1327, 0.1493, 0.7947], ["O", 0.0195, 0.6812, 0.8405], ["O", 0.8217, 0.7607, 0.9263], ["O", 0.999, 0.481, 0.0699], ["Ta", 0.7023, 0.1499, 0.4453], ["O", 0.6564, 0.3266, 0.0677], ["O", 0.223, 0.5957, 0.1694], ["O", 0.9789, 0.4739, 0.8479], ["O", 0.2267, 0.9191, 0.3093], ["O", 0.466, 0.3707, 0.6423], ["O", 0.7103, 0.5091, 0.4823], ["Ta", 0.3226, 0.3472, 0.5545], ["O", 0.7811, 0.2964, 0.8046], ["Ta", 0.463, 0.8335, 0.7885], ["O", 0.0318, 0.5442, 0.6133], ["Ta", 0.7197, 0.0222, 0.6935], ["O", 0.5921, 0.7008, 0.7506], ["O", 0.8485, 0.0717, 0.3818], ["O", 0.8973, 0.6699, 0.3787], ["O", 0.5522, 0.4021, 0.863], ["O", 0.3595, 0.4056, 0.1264], ["Ta", 0.2082, 0.0693, 0.4233], ["Ta", 0.9357, 0.0332, 0.2267], ["Ta", 0.854, 0.7637, 0.2447], ["Ta", 0.9223, 0.6153, 0.9591], ["O", 0.5946, 0.0633, 0.5314], ["Sc", 0.9094, 0.8219, 0.7678], ["O", 0.8306, 0.1388, 0.1519], ["O", 0.8332, 0.6792, 0.6323], ["N", 0.4733, 0.2162, 0.1314], ["O", 0.7758, 0.5348, 0.9537], ["O", 0.5546, 0.5258, 0.2964], ["Ta", 0.3337, 0.662, 0.0312], ["O", 0.017, 0.8149, 0.604], ["Ta", 0.1678, 0.4477, 0.0976], ["N", 0.2097, 0.3879, 0.7138]]}, "run_times": ["r²SCAN and HSE06 on the channel's crystal in our DFT code (8 atoms): 8 s on 16 vCPUs (Intel Xeon).", "melt, quench and vibrations of the glass with PET-MAD, 6 runs (99 atoms): 688 to 2,111 s each on 4 vCPUs (AMD EPYC, Intel Xeon).", "r²SCAN relaxation of the glass in our DFT code, 6 runs (99 atoms): 263 to 852 s each on 16 vCPUs (Intel Xeon).", "levels of the glass in our DFT code, once with HSE06 and twice with dielectric-dependent PBE0, 6 runs (99 atoms): 327 to 573 s each on 16 vCPUs (Intel Xeon).", "melt and quench of the insulator on the channel with PET-MAD, 10 runs (275 atoms): 857 to 1,807 s each on 16 vCPUs (AMD EPYC, Intel Xeon).", "r²SCAN relaxation of the stack in our DFT code, 10 runs (371 atoms): 196 to 409 s each on 16 vCPUs (Intel Xeon)."]}